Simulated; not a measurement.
{"material": "amorphous Al₇₅La₁₈Hf₇ oxide", "nominal_atomic_percent": {"Al": 29.59, "Hf": 2.76, "La": 7.1, "O": 60.55}, "how_its_cells_were_made": "The learned potential PET-MAD-S 1.6 cooled 6 melts of about 98 atoms (starting temperature 3100 to 3600 K) at 69 to 79 K/ps, with its pressure corrected to DFT's, to 45% of their starting temperature, and then to 300 K in a few ps. VASP, in r²SCAN+rVV10 without spin, then relaxed each glass's atoms and volume at 0 K. Springs kept the hot anions from pairing. So fast a quench leaves more disorder than a real glass has, and the composition may really crystallise or unmix.", "cells": 6, "density": {"method": "The volume that VASP's r²SCAN+rVV10 gave after the learned potential's quench.", "known_error": "It was 4% from the measured density (root mean square) in 45 oxide glasses and dense films.", "g_per_cm3": 4.47}, "thermal_conductivity": {"method": "Calculated by the harmonic theory of Allen and Feldman, in r²SCAN+rVV10 without spin, by our plane-wave PAW DFT code. That relaxed each cell's atoms again at its volume, to 0.003 eV/Å, and found its force constants by perturbation theory, at 500 eV and Γ. They were interpolated to 4×4×4 wavevectors, with the long-ranged forces of the Born charges. A mode's diffusivity sums its couplings to the others by the heat flux, and we gave that sum's delta function a Gaussian's standard deviation of 1.3 to 1.4 meV, which is four spacings of the lower half of the modes. The modes have Bose–Einstein statistics, and the structure is frozen at every temperature. Anharmonicity, the long free paths of sound waves, any electrons' heat and a film's interfaces are left out.", "known_error": "It usually reads low, and it failed its check on films. For about 55 bulk oxide glasses at room temperature, it gave a median 0.8 of the measured value, and 0.65 to 1.1 for eight in ten. About a quarter of those were measured as diffusivities, which we multiplied by our own heat capacities. For 19 oxide and nitride films the median was 0.8 too, but that range was 0.5 to 1.6, and it predicted the changes between one laboratory's films no better than assuming none. In–Zn and In–Ga–Zn oxides read 0.45 to 0.75, and no oxide of Hf or Zr could be checked. Other temperatures are nearly unchecked, and the cold values can be much lower still, as Si₃N₄'s was at 100 K.", "numerical_tests": "In tests on three to fourteen oxide cells each, other k-points, a higher cutoff or HSE06 moved the value at 300 K by under 2%. Twice the atoms moved Al₂O₃'s by 2%, and SiO₂'s by −1 ± 8%. VASP's force constants, with our own sum, agreed within 3% in two cells.", "at_300_k_w_per_m_k": 1.02, "its_standard_error_over_the_cells": 0.02, "by_cell_at_300_k_w_per_m_k": {"1": 0.973, "2": 1.04, "3": 1.01, "4": 0.926, "5": 1.07, "6": 1.07}, "thermal_diffusivity_at_300_k_mm2_per_s": 0.431, "by_temperature_w_per_m_k": {"100 K": 0.408, "150 K": 0.625, "200 K": 0.795, "250 K": 0.922, "300 K": 1.02, "400 K": 1.14, "500 K": 1.21, "600 K": 1.25}}, "minimum_thermal_conductivity": {"method": "Cahill and Pohl's formula, for comparison, with the speeds of sound from Voigt's averages of VASP's r²SCAN+rVV10 elastic constants. For those a learned potential proposed how the ions follow a strain.", "known_error": "For about 75 oxides and nitrides, the value at 300 K was a median 1.0 times the measured one, and 0.7 to 1.6 for eight in ten. Such cells' Young's moduli average about a fifth under the measured ones, so the speeds are probably a tenth low.", "longitudinal_and_transverse_speeds_km_per_s": [6.12, 3.34], "at_300_k_w_per_m_k": 1.1, "at_high_temperature_w_per_m_k": 1.4}, "thermodynamics": {"method": "Our harmonic sums over the same r²SCAN+rVV10 modes of our DFT code, at constant volume.", "known_error": "They weren't checked against measurements. They leave out anharmonicity, expansion, the glass transition and the configurational entropy.", "heat_capacity_j_per_g_k": {"100 K": 0.182, "150 K": 0.294, "200 K": 0.39, "250 K": 0.468, "300 K": 0.527, "400 K": 0.608, "500 K": 0.657, "600 K": 0.687}, "vibrational_entropy_at_300_k_j_per_k_and_mole_of_atoms": 16.0, "zero_point_energy_mev_per_atom": 82.1}, "vibrations": {"method": "Our sums over the same harmonic r²SCAN+rVV10 modes and Allen–Feldman diffusivities of our DFT code, with the cells pooled. A participation ratio is 1 where all atoms share a mode's energy equally.", "known_error": "They weren't checked against measurements. In four cells of various glasses, VASP's wavenumbers agreed within about 5 cm⁻¹ (root mean square). So small a cell describes the lowest band poorly, and overstates a localised mode's participation ratio.", "columns": ["per cent of the modes", "their mean diffusivity in mm²/s", "per cent of the conductivity at 300 K", "their mean participation ratio at Γ", "per cent of the infrared intensity at Γ, by the Born charges of every cell"], "by_wavenumber_per_cm": {"0 to 100": [5.8, 0.648, 12.7, 0.13, 1.3], "100 to 200": [13.4, 0.451, 19.5, 0.33, 4.4], "200 to 300": [14.5, 0.472, 20.6, 0.48, 6.9], "300 to 400": [14.7, 0.461, 18.3, 0.46, 12.0], "400 to 500": [12.1, 0.425, 12.1, 0.44, 14.1], "500 to 600": [11.0, 0.353, 7.6, 0.38, 16.1], "600 to 700": [9.9, 0.287, 4.6, 0.32, 18.0], "700 to 800": [9.4, 0.234, 2.8, 0.25, 15.2], "800 to 900": [6.5, 0.248, 1.6, 0.18, 8.6], "900 to 1000": [2.4, 0.154, 0.3, 0.07, 3.0], "1000 to 1100": [0.3, 0.052, 0.0, 0.02, 0.4]}}, "dielectric_response": {"method": "Perturbation theory in r²SCAN+rVV10 by our DFT code, on a shifted 2×2×2 mesh, with the ions' part from the harmonic modes at Γ. One soft mode can dominate that part in a cell, so these are medians over every cell.", "known_error": "These weren't themselves checked against measurements. In 356 oxide cells both constants were a median 2% above those of a method in VASP, whose static constant erred by about 25% against measured oxides. That one was 1.6 to 1.8 times too high for five of nine films with much La or Zr, and only 0.4 to 0.6 of the four highest measured constants, those of Nb₂O₅, SrTa₂O₆, LaLuO₃ and a bismuth borate.", "electronic_dielectric_constant": 3.22, "static_dielectric_constant": 13.5, "mean_born_charges_e": {"Al": 2.76, "Hf": 4.48, "La": 3.97, "O": -2.03}}, "run_times": ["r²SCAN+rVV10 relaxation, perturbation theory with a field and Allen–Feldman sums in our DFT code, 6 runs (96 to 99 atoms): 344 to 549 s each on 16 vCPUs (AMD EPYC)."]}